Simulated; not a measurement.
{"formula": "BaCuTeF", "space_group": "P4/nmm", "property": "relaxed structure and ground state", "method": {"name": "MS2", "program": "VASP 6.6.1", "in_general": "The crystal is relaxed with density functional theory in VASP, a plane-wave PAW code, using MS2, a meta-GGA functional, with spin. DFT starts from a learned potential's guess (PET-MAD or PET-OMat) where that lies near the starting structure, and from the starting structure too where the guess goes far. A few collinear magnetic orders are tried wherever a moment survives, and the relaxation keeps the starting symmetry unless such an order lowers it. All this is at 0 K, for perfectly ordered crystals, without zero-point energy, spin–orbit coupling, a Hubbard U or long-range dispersion forces. VASP gives the energies, forces and stresses, and our own optimiser moves the atoms and the cell, with the stress corrected for the finite cutoff. In our tests, runs on one structure settled in states up to 0.17 eV per atom apart, and volumes were up to 8% too small.", "caveats": ["Spin–orbit coupling, which is left out, may narrow this gap. In our tests on 257 tellurides, pooled over methods from PBE and r²SCAN to hybrids and G₀W₀, it took 0.2 eV off the gap in the median, and up to 0.6."]}, "structure": {"origin_choice": 2, "cell": {"a": 4.385, "c": 9.374}, "sites": [["Ba", "2c", 0.25, 0.25, 0.3413], ["Cu", "2a", 0.75, 0.25, 0], ["Te", "2c", 0.25, 0.25, 0.8427], ["F", "2b", 0.75, 0.25, 0.5]], "relaxed_in": "MS2", "starting_structure": "a calculated one from the Materials Project", "before_relaxation": {"space_group": "P4/nmm", "origin_choice": 2, "cell": {"a": 4.449, "c": 9.527}, "sites": [["Ba", "2c", 0.25, 0.25, 0.3412], ["Cu", "2a", 0.75, 0.25, 0], ["Te", "2c", 0.25, 0.25, 0.8409], ["F", "2b", 0.75, 0.25, 0.5]]}}, "values": {"volume_Å3_per_atom": 22.53, "density_g_per_cm3": 6.4, "formation_energy_eV_per_atom": -1.96, "band_gap_eV": 0.89, "least_direct_gap_eV": 0.89, "magnetic_order": "none"}, "notes_on_the_results": {"notes": ["Relaxed BaCuTeF: space group P4/nmm, 8 atoms in the primitive cell, 22.53 Å³ per atom, 6.40 g/cm³", "Neighbours: Ba has 4 F at 2.65 Å and 4 Te at 3.55 Å [BaF₄Te₄ square antiprism]. Cu has 4 Te at 2.64 Å and 4 Cu at 3.10 Å [CuTe₄ tetrahedron]. Te has 4 Cu at 2.64 Å and 4 Ba at 3.55 Å. F has 4 Ba at 2.65 Å. The shortest Ba–Cu distance is 3.88 Å.", "Formation energy: −1.960 eV per atom, from bcc Ba (space group Im-3m), fcc Cu (space group Fm-3m), trigonal Te (space group P3_121) and F₂ molecules.", "Magnetism: no moments survive from a start with parallel spins.", "Band gap (MS2): 0.89 eV, direct, at Γ. Spin–orbit coupling, which is left out, may narrow this gap. In our tests on 257 tellurides, pooled over methods from PBE and r²SCAN to hybrids and G₀W₀, it took 0.2 eV off the gap in the median, and up to 0.6."]}, "run_times": {"this_calculation": ["VASP, MS2 single point, 3 runs (8 atoms): from 2.5 min (32 k-points, spin-polarised, light settings) to 3.2 min (128 k-points) on 4 vCPUs, summing to 8.8 min.", "The learned potential PET-OMat, finite-difference Hessian to precondition DFT's relaxation (8 atoms): 8 s on 4 vCPUs (AMD EPYC).", "VASP, MS2 relaxation (8 atoms, 64 k-points, 4 steps): 4.8 min on 16 vCPUs (Intel Xeon).", "VASP, MS2 single point with band energies (8 atoms, 100 k-points, bands at 100 k-points): 6.6 min on 16 vCPUs (Intel Xeon).", "Together these used 3.6 vCPU-hours."]}}